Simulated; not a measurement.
{"formula": "Ba2SrAl2As4", "space_group": "C2/m", "property": "Seebeck coefficient against doping and temperature", "of": {"carriers": "holes"}, "method": {"name": "Boltzmann equation at a constant relaxation time, on HSE06's bands with spin–orbit coupling, as our own script fitted them to its levels and r²SCAN's", "program": "The DFT code and BoltzTraP2 26.3.1", "known_error": "In our tests on 16 doped crystals with gaps under 1 eV in r²SCAN, it missed 66 measured coefficients by 20 μV/K in the median, and nine in ten by under 70."}, "notes": ["BoltzTraP2 interpolated the bands from 397 k-points that symmetry leaves distinct, and misses further points near the edges by about 1 meV.", "Each mass is that of one parabolic band with as many holes and the same conductivity or Seebeck coefficient. Those are of the holes alone, and count the undoped crystal's own among them.", "The values without an axis are for grains of all orientations side by side. In so low a symmetry the axes are the conductivity's principal ones, which are found anew at each doping and temperature.", "While one sign of carrier conducts, the coefficient depends on how the relaxation time changes with energy, and not on its length. The second set of values has scattering in proportion to the density of states, which in doped crystals missed measurements by more, nearly always falling short, and sometimes had the wrong sign.", "The highest power factor is sought among the dopings of 10¹⁷ to 10²¹ per cm³ that give the coefficient the carriers' own sign, and leave the Fermi level within 0.5 eV of the gap.", "Doping only moves the Fermi level in the static crystal's bands, which is crude at 10²¹ per cm³. Phonon drag and polarons are left out, and whether the crystal can be so doped or so heated isn't calculated."], "caution": "Some of these results are doubtful; see the notes after them.", "structure": {"cell": {"a": 16.29, "b": 4.175, "c": 7.9, "beta": 110.69}, "sites": [["Ba", "4i", 0.124, 0, 0.5448], ["Sr", "2a", 0, 0, 0], ["Al", "4i", 0.3281, 0, 0.0263], ["As", "4i", 0.2123, 0, 0.1781], ["As", "4i", 0.4707, 0, 0.2592]], "relaxed_in": "r²SCAN+rVV10", "starting_structure": "a calculated one from the Alexandria database"}, "values": {"net_doping_per_cm3": [1e+18, 1e+19, 1e+20, 1e+21], "seebeck_coefficient_microvolt_per_K": {"300 K": [512, 316, 146, 37], "600 K": [610, 416, 226, 71], "900 K": [150, 453, 273, 100]}, "seebeck_coefficient_with_scattering_by_density_of_states_microvolt_per_K": {"300 K": [444, 251, 91, 8], "600 K": [532, 348, 163, 33], "900 K": [-247, 351, 212, 58]}, "seebeck_coefficient_by_axis_microvolt_per_K": {"best conducting": {"300 K": [510, 314, 139, 25], "600 K": [600, 403, 212, 59], "900 K": [-112, 449, 258, 121]}, "second": {"300 K": [517, 323, 164, 57], "600 K": [636, 448, 260, 94], "900 K": [446, 467, 307, 90]}, "third": {"300 K": [511, 316, 141, 18], "600 K": [598, 402, 210, 35], "900 K": [355, 436, 247, 57]}}, "conductivity_over_relaxation_time_1e18_per_ohm_m_s": {"300 K": [0.045, 0.44, 4.2, 32], "600 K": [0.04, 0.4, 3.9, 30], "900 K": [0.079, 0.36, 3.5, 27]}, "conductivity_over_relaxation_time_by_axis_1e18_per_ohm_m_s": {"best conducting": {"300 K": [0.077, 0.76, 7.2, 42], "600 K": [0.065, 0.65, 6.2, 39], "900 K": [0.12, 0.54, 5.1, 36]}, "second": {"300 K": [0.033, 0.32, 3.1, 41], "600 K": [0.035, 0.34, 3.5, 39], "900 K": [0.087, 0.37, 3.6, 36]}, "third": {"300 K": [0.025, 0.25, 2.4, 14], "600 K": [0.021, 0.21, 2.0, 12], "900 K": [0.03, 0.17, 1.6, 10]}}, "undoped_seebeck_coefficient_microvolt_per_K": {"600 K": -242, "900 K": -189}, "undoped_seebeck_coefficient_with_scattering_by_density_of_states_microvolt_per_K": {"600 K": -567, "900 K": -402}, "undoped_seebeck_coefficient_by_axis_microvolt_per_K": {"best conducting": {"600 K": -537, "900 K": -382}, "second": {"600 K": 267, "900 K": 213}, "third": {"600 K": 93, "900 K": 68}}, "undoped_conductivity_over_relaxation_time_1e18_per_ohm_m_s": {"600 K": 0.0038, "900 K": 0.083}, "undoped_conductivity_over_relaxation_time_by_axis_1e18_per_ohm_m_s": {"best conducting": {"600 K": 0.007, "900 K": 0.16}, "second": {"600 K": 0.0032, "900 K": 0.063}, "third": {"600 K": 0.0013, "900 K": 0.024}}, "undoped_carriers_of_each_sign_per_cm3": {"600 K": 3.1e+16, "900 K": 7.2e+17}, "fermi_level_below_the_valence_band_top_eV": {"300 K": [-0.09, -0.02, 0.06, 0.25], "600 K": [-0.24, -0.12, 0.02, 0.24], "900 K": [-0.39, -0.23, -0.04, 0.22]}, "conductivity_mass_in_electron_masses": {"300 K": [0.63, 0.63, 0.66, 0.87], "600 K": [0.7, 0.7, 0.72, 0.94], "900 K": [0.79, 0.8, 0.82, 1.0]}, "seebeck_mass_in_electron_masses": {"300 K": [1.2, 1.2, 1.3, 1.2], "600 K": [1.3, 1.3, 1.3, 1.2], "900 K": [1.3, 1.3, 1.3, 1.2]}, "highest_power_factor_over_relaxation_time_1e10_W_per_m_K2_s": {"300 K": 9.4, "600 K": 23, "900 K": 34}, "doping_at_that_power_factor_per_cm3": {"300 K": 2e+20, "600 K": 3e+20, "900 K": 4e+20}, "seebeck_coefficient_at_that_power_factor_microvolt_per_K": {"300 K": 115, "600 K": 150, "900 K": 167}, "gap_of_these_bands_eV": 0.76}, "ground_state": {"method": "r²SCAN+rVV10", "program": "dft", "energy_above_hull_meV_per_atom": 25, "magnetic_order": "none"}, "notes_on_the_results": {"notes": ["The bands are r²SCAN's, corrected by a fit to HSE06's own levels at 45 k-points. Near the edges the fit misses a point that is left out of it by about 1 meV, on average.", "The bands have a gap of 0.76 eV, against a gap of 0.53 eV in r²SCAN with spin–orbit coupling. HSE06 was made self-consistent on a thin k-mesh, which can widen a narrow gap by about 0.05 eV.", "Within 0.3 eV of their top, the valence bands have maxima at a point near k = (1, 0.13, 0) (2 valleys) and at the zone-boundary point k = (1, 0, −0.5) (one valley, 0.08 eV lower). Here k is in the reciprocal axes of the conventional cell. Valleys with a barrier of under 15 meV between them count as one.", "The undoped crystal's own electrons and holes change the coefficient by 10 μV/K or more up to 10¹⁹ per cm³ at 900 K, and the second set's often at heavier doping and lower temperature too. Those values hang on the gap, and on giving electrons and holes the same relaxation time.", "The undoped values hang on the gap, and the coefficient above all on the assumption that electrons and holes have the same relaxation time. At 600 K they hold only for a perfect crystal, since a real one's defects can outnumber so few carriers. At 300 K the gap is too wide for the sums to give them.", "The remaining notes are on the crystal's structure and ground state.", "At its size, the gap in r²SCAN+rVV10 is typically 20 to 40% too narrow, by our tests, and can be under half the real one."]}, "run_times": {"this_property": ["r²SCAN single point, 2 runs (9 atoms): 10 s (36 k-points) and 16 s (160 k-points) on 4 vCPUs (AMD EPYC).", "r²SCAN single point with band energies (9 atoms, 96 k-points, bands at 178 k-points): 13 s on 16 vCPUs (AMD EPYC).", "r²SCAN single point with band energies, 2 runs (9 atoms, 96 k-points): 18 s (bands at 32 k-points) and 19 s (bands at 37 k-points) on 4 vCPUs (AMD EPYC).", "r²SCAN+SOC single point with band energies, 6 runs (9 atoms, 80 k-points): from 13 s (bands at 7 k-points) to 50 s (bands at 117 k-points) on 16 vCPUs, summing to 2.7 min.", "Gaussian-process model of a hybrid's correction to the bands, 3 runs: 1 to 2 s each on 4 vCPUs (AMD EPYC), summing to 5 s.", "HSE06+SOC single point with band energies, 2 runs (9 atoms, 16 k-points, light settings): 86 s (bands at 17 k-points) and 94 s (bands at 21 k-points) on 16 vCPUs (AMD EPYC).", "BoltzTraP2, band interpolation and Boltzmann transport (9 atoms, 7 bands, 397 irreducible k-points): 5 s on 4 vCPUs (AMD EPYC).", "BoltzTraP2, band interpolation and search for valleys (9 atoms, 7 bands, 397 irreducible k-points): 3 s on 4 vCPUs (AMD EPYC).", "Together these used 1.7 vCPU-hours."]}}